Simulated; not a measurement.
{"title": "Selective deposition: binding and first reactions of Ru(tmm)(CO)₃ [tricarbonyl(trimethylenemethane)ruthenium] on Ru(0001), with a quarter layer of O in hcp hollows (2×2)", "notation": "A star marks what is bound to the surface. tmm is trimethylenemethane and CO is carbonyl.", "series": [{"series": "Selective deposition: Ru(tmm)(CO)₃ [tricarbonyl(trimethylenemethane)ruthenium] on each surface", "what_changes": "the surface"}, {"series": "Selective deposition: each precursor on Ru(0001), with a quarter layer of O in hcp hollows (2×2)", "what_changes": "the precursor"}], "method": {"slab": "The slab was cut from the bulk crystal, with 4 atomic layers. The lowest 2 are held at the bulk's places. For this record DFT relaxed all but the 32 held atoms of the slab's 68 (Ru₆₄O₄), in a periodic cell of 10.79 by 10.79 Å at 120° (1.01 nm²) that is 27.5 Å high.", "dft": "Plane-wave PAW DFT, with a cutoff of 540 eV (around which the plane waves fade out), a 3×3 mesh of k-points shifted from Γ by 0.5 and 0.5 of a step, Gaussian smearing of 0.2 eV and a dipole correction. Each gas is one molecule in a box, at the same cutoff. Structures were converged on r²SCAN+rVV10's own forces, to 0.03 eV/Å unless a doubt says otherwise, by our optimiser, in which a learned potential only chooses the next point. Each energy is then a single point with a search for lower electronic states, magnetic ones included. The values in optB88-vdW, rev-vdW-DF2 and RPBE are such single points on r²SCAN+rVV10's structures, and not those methods' own minima or saddles. RPBE has no dispersion term, so can put a state that dispersion binds, as it does a large adsorbed molecule, far too high.", "search_for_poses": "Poses of the whole molecule were proposed by the learned potential PET-MAD-S 1.6.0 and another learned potential, from 240 starts and by brief heating. DFT relaxed 5 of the lowest. The bound state is the lowest that stayed whole, of those and of the reactions' own starts, and a lower one may exist.", "search_for_reactions": "The sorts of reaction were chosen by rule, from the molecule's groups and the face's sites. Each was searched with the potential PET-MAD (PET-MAD-S 1.6, learned from r²SCAN without spin), with D3(BJ) added, from many docked starts at a few sites of each kind and from the lowest poses, by climbing from half-made bonds and by driving them. DFT followed the likeliest paths of the likeliest sorts, going by their tops and by how firmly their products are held. A product is its own path's, and a lower one may lie at another site. A saddle has a negative curvature in DFT, and was followed down on both sides. No barrier was searched for between the gas, the bound state and a path's own start. A lower path, or another reaction altogether, may exist.", "warnings": "The optimiser's points go through the program's interface for dynamics, which can warn of a trajectory's energy whenever the search jumps to an unrelated structure. A real change of electronic state at a given structure shows against its single point, and is then listed as a doubt.", "states": "All of these are r²SCAN+rVV10's, unless a key names another method. An atom's number is its place in the cell, and a bonded neighbour is any atom within about 1.3 times the sum of the covalent radii, which at a saddle can be a mere contact. Energies count from the surface before the step, with any arriving gas far away. An imaginary wavenumber is from DFT's curvature along a direction that the optimiser's model gave, so its size is a lower limit. Where a molecule has no bound empty level, its LUMO is a state of its box. A d band's centre is taken from 10 eV below the Fermi level to 5 eV above. The dipole is the whole cell's, and is positive where its positive end is on top. Lists of vibrations hold the other atoms still, and so can give a smaller imaginary one. Positions are those of the molecule and the atoms that hold it, with the vacuum along +z."}, "known_errors": ["This method's transition states missed our check against measurements: r²SCAN+rVV10 put 18 of 19, mostly of small molecules on silicon and metals, lower against the gas than experiments do, and was off by 0.38 eV on average (76% of their mean size, or 3.7 decades in a rate at 250 °C), and rev-vdW-DF2 by 0.30 eV (59%). A second check judged r²SCAN+rVV10's mean errors by pass marks that we fixed beforehand. Its measurements are mostly of small molecules, and its desorptions mostly of weakly bound ones, near 200 K. The 55 free-energy barriers to desorption from metals were 22% off, mostly too high, which passes, but is no better than guessing one value for all (rev-vdW-DF2 was 30% off, mostly too low, and misses). Without Au and Ag r²SCAN+rVV10's error is 32%, which would miss. The 31 on bare oxides and graphite were 18% off, which passes (rev-vdW-DF2 was 29% off, and misses). The 20 prefactors of desorption were 1.5 decades off, mostly too high, which only just passes, but is no better than guessing one value for all. The 16 free-energy barriers to a first reaction on metals were 26% off, mostly too low, which misses (rev-vdW-DF2 was 26% off, mostly too low, and misses). The 14 free-energy barriers to a layer's decomposition on metals were 51% off, mostly too high, which misses, and is no better than guessing one value for all (rev-vdW-DF2 was 50% off, and misses). The worst was four times too high, in a perfect layer that left its fragments no free site, and 3 more layers gave no value. The 10 chances that a precursor reacts at a collision were 4.2 decades off, too high in 8, which misses, and is no better than guessing one value for all (rev-vdW-DF2 was 4.0 decades off, too high in 8, and misses). About half of those references are our estimates from the dose that saturates a face, whereas the calculation is for its best site. The 12 chances that H₂ or CH₄ reacts at a collision with a metal were 1.6 decades off, too high in 12, which passes (rev-vdW-DF2 was 1.0 decades off, too high in 10, and passes). The 43 full layers' densities were 27% off, which misses. On metals the outcome was right for 42 of 43 molecules that react on heating, and 18 of 27 that leave whole, which misses. Another 5 of its slowest cases hadn't ended. No rate was checked for a precursor of Mo, Ru or Hf, on a native oxide, or for any precursor on a layer.", "In r²SCAN+rVV10, 39 bound states moved by 0.02 eV on average (1% of the binding), and by 0.2 eV at most. The tops of 34 fastest reactions moved by 0.11 eV (11% of the barrier): four were lower by 0.1 to 0.5 eV, and three were higher, the worst by 0.8 and 1.2 eV. Once a slower reaction's top fell by 0.5 eV, which made it the fastest. Both searches share their potentials and their rules for sites, so they can miss the same path.", "Outside the rates, energies are electronic ones, extrapolated to no smearing, with no zero-point, thermal or entropy terms and no spin–orbit coupling. They hold for this slab and coverage, and the slab's size wasn't varied for this case.", "The face is one ideal slab, without steps, defects or impurities other than any that its description names, and it carries one such molecule in each cell.", "These are calculated steps on ideal slabs, and no forecast of whether or where a film grows, even where the methods agree. A rule that we built on such steps called 22 of 50 published cases of selective deposition rightly (44%), where always saying “no selectivity” gets 25."], "binding": {"value": {"quantity": "adsorption energy, which is negative where it binds. With its sign turned it's the barrier to desorption, if none lies in the way of adsorption", "eV": {"r²SCAN+rVV10": -3.38, "optB88-vdW": -2.49, "rev-vdW-DF2": -2.79, "RPBE": -0.12}, "agreement": "The slab's 3 methods with dispersion agree on the sign, and span 0.89 eV, or 26% of r²SCAN+rVV10's value. RPBE, without dispersion, has the same sign as r²SCAN+rVV10."}, "relaxed_poses_above_the_lowest_in_r²SCAN+rVV10_eV": "0.00 (it reacted), 0.06, 0.28, 0.28, 0.99. These are the relaxations' own energies, before any search for a lower magnetic state.", "held_by": "9 bonds between its C and the face's Ru, 3 bonds between its Ru and the face's Ru and 3 bonds between its O and the face's Ru", "shortest_distances_Å": {"its C to the face's Ru": 2.17, "its Ru to the face's Ru": 2.71, "its O to the face's Ru": 2.16}, "its_most_stretched_bond": "C–O, by 8%", "states": {"the surface alone": {"bonded_neighbours_Å": {"Ru54": "9 Ru at 2.55 to 2.70", "Ru64": "9 Ru at 2.55 to 2.70"}, "bader_charges_e": {"Ru54": -0.01, "Ru64": -0.01}, "work_function_eV": 5.29, "d_band_centres_from_the_fermi_level_eV": {"Ru54": -1.7, "Ru64": -1.7}, "dipole_e_Å": -0.09}, "the free molecule": {"bonded_neighbours_Å": {"Ru69": "C82 1.91, C80 1.91, C84 1.91, C71 2.08, C70 2.24, C73 2.24, C72 2.24", "C82": "O83 1.14, Ru69 1.91", "C84": "O85 1.14, Ru69 1.91"}, "bader_charges_e": {"Ru69": 0.9, "C82": 1.01, "C84": 1.01}, "homo_lumo_gap_eV": {"r²SCAN+rVV10": 5.03}}, "the bound molecule": {"bonded_neighbours_Å": {"Ru54": "O85 2.16, C84 2.18, 9 Ru at 2.56 to 2.75", "Ru64": "O83 2.16, C82 2.17, 9 Ru at 2.56 to 2.75", "Ru69": "C84 1.98, C80 1.98, C82 1.98, C71 2.09, C73 2.24, C70 2.24, C72 2.24, Ru59 2.71, Ru63 2.71, Ru58 2.71", "C82": "O83 1.23, Ru69 1.98, Ru64 2.17, Ru59 2.25, Ru63 2.25", "C84": "O85 1.23, Ru69 1.98, Ru54 2.18, Ru59 2.25, Ru58 2.26"}, "bader_charges_e": {"Ru54": 0.2, "Ru64": 0.2, "Ru69": 0.83, "C82": 0.49, "C84": 0.49, "sum over the atoms from the gas": -1.22}, "work_function_eV": 4.59, "dipole_e_Å": 0.29}}, "vibrations": {"method": "r²SCAN+rVV10, harmonic, with imaginary wavenumbers written as negative", "moving_atoms": "C7H6O3Ru", "zero_point_energy_less_the_reactants_eV": -0.01, "wavenumbers_per_cm": [3230, 3229, 3228, 3128, 3125, 3125, 1525, 1508, 1507, 1503, 1493, 1493, 1375, 1375, 1050, 1049, 1005, 963, 938, 923, 923, 827, 827, 787, 776, 625, 511, 510, 476, 475, 448, 447, 422, 422, 420, 420, 394, 347, 346, 325, 313, 312, 165, 164, 161, 146, 126, 125, 85, 77, 76]}, "positions_Å": "Ru54 -2.74 12.44 12.28; Ru58 0.00 12.46 12.54; Ru59 -1.35 14.79 12.54; Ru62 2.73 12.44 12.28; Ru63 1.35 14.79 12.54; Ru64 0.00 17.17 12.28; Ru69 0.00 14.02 14.76; C70 1.20 14.71 16.51; C71 0.00 14.02 16.85; C72 0.00 12.63 16.52; C73 -1.20 14.71 16.51; H74 1.22 15.79 16.57; H75 2.15 14.19 16.57; H76 -0.93 12.07 16.57; H77 0.92 12.07 16.57; H78 -2.15 14.19 16.57; H79 -1.23 15.79 16.57; C80 1.58 13.10 14.01; O81 2.59 12.52 14.43; C82 0.00 15.85 14.01; O83 0.00 17.00 14.43; C84 -1.59 13.10 14.01; O85 -2.59 12.52 14.43"}, "reactions": [{"sort": "scission of one of its C–H bonds on the face's metal atoms", "equation": "Ru(tmm)(CO)₃ → C₇H₅O₃Ru* + H*, by C–H scission, on the face's metal atoms", "reacting_bonds": {"where_the_path's_search_began": "at a C bonded to one C, two H and one Ru, over one Ru atom", "bonds_to_break": ["C72–H76"], "pairs_that_the_search_drew_together": ["H76–Ru56", "C72–Ru56"]}, "outcome": "One saddle was found on the path. The product has a lower form, which a learned potential found and DFT relaxed, and the way to it wasn't calculated. The reaction energy is that form's.", "values": [{"quantity": "barrier, from the bound molecule to the highest saddle", "eV": {"r²SCAN+rVV10": 1.26, "optB88-vdW": 1.13, "rev-vdW-DF2": 1.15, "RPBE": 1.24}, "agreement": "The slab's 3 methods with dispersion span 0.13 eV, or 10% of r²SCAN+rVV10's value."}, {"quantity": "energy of the highest saddle, from the reactants apart", "eV": {"r²SCAN+rVV10": -2.12, "optB88-vdW": -1.36, "rev-vdW-DF2": -1.64, "RPBE": 1.12}, "agreement": "The slab's 3 methods with dispersion agree on the sign, and span 0.76 eV, or 36% of r²SCAN+rVV10's value. RPBE, without dispersion, has the opposite sign to r²SCAN+rVV10."}, {"quantity": "reaction energy with all the products on the surface, from the reactants apart", "eV": {"r²SCAN+rVV10": -2.56, "optB88-vdW": -1.79, "rev-vdW-DF2": -2.05, "RPBE": 0.69}, "agreement": "The slab's 3 methods with dispersion agree on the sign, and span 0.77 eV, or 30% of r²SCAN+rVV10's value. RPBE, without dispersion, has the opposite sign to r²SCAN+rVV10."}], "states": [{"state": "the path's start", "is": "a minimum", "energy_eV": -3.14, "lengths_Å": {"C72–H76": 1.09, "H76–Ru56": 2.68, "C72–Ru56": 2.2}, "bonded_neighbours_Å": {"Ru56": "C72 2.20, 9 Ru at 2.62 to 2.71", "C72": "H77 1.09, H76 1.09, C71 1.48, Ru56 2.20", "H76": "C72 1.09"}, "bader_charges_e": {"Ru56": 0.14, "C72": -0.18, "H76": 0.01, "sum over the atoms from the gas": -0.88}, "work_function_eV": 4.83, "dipole_e_Å": 0.15, "other_bonds_since_the_reactants": "Ru50–Ru69, Ru50–C80, Ru50–C84, Ru51–Ru69, Ru51–C80, Ru54–C84, Ru54–O85, Ru55–Ru69 and 3 more formed, and Ru69–C72 parted"}, {"state": "the saddle", "is": "a saddle", "energy_eV": -2.12, "lengths_Å": {"C72–H76": 1.64, "H76–Ru56": 1.77, "C72–Ru56": 1.95}, "imaginary_wavenumber_per_cm": 907, "bonded_neighbours_Å": {"Ru56": "H76 1.77, C72 1.95, 9 Ru at 2.67 to 2.74", "C72": "H77 1.10, C71 1.47, Ru56 1.95", "H76": "Ru56 1.77"}, "bader_charges_e": {"Ru56": 0.19, "C72": -0.22, "H76": -0.08, "sum over the atoms from the gas": -0.94}, "work_function_eV": 4.69, "dipole_e_Å": 0.24, "other_bonds_since_the_reactants": "Ru50–Ru69, Ru50–C80, Ru50–C84, Ru51–Ru69, Ru51–C80, Ru54–C84, Ru54–O85, Ru55–Ru69 and 3 more formed, and Ru69–C72 parted"}, {"state": "the path's end", "is": "a minimum", "energy_eV": -2.29, "lengths_Å": {"C72–H76": 2.26, "H76–Ru56": 1.88, "C72–Ru56": 1.92}, "bonded_neighbours_Å": {"Ru56": "H76 1.88, C72 1.92, 9 Ru at 2.66 to 2.77", "C72": "H77 1.10, C71 1.47, Ru56 1.92", "H76": "Ru60 1.83, Ru57 1.85, Ru56 1.88"}, "bader_charges_e": {"Ru56": 0.24, "C72": -0.23, "H76": -0.19, "sum over the atoms from the gas": -1.07}, "work_function_eV": 4.74, "dipole_e_Å": 0.21, "other_bonds_since_the_reactants": "Ru50–Ru69, Ru50–C80, Ru50–C84, Ru51–Ru69, Ru51–C80, Ru54–C84, Ru54–O85, Ru55–Ru69 and 5 more formed, and Ru69–C72 parted"}, {"state": "the settled product", "bonded_neighbours_Å": {"Ru56": "C72 1.90, 9 Ru at 2.66 to 2.74", "C72": "H77 1.10, C71 1.47, Ru56 1.90", "H76": "Ru61 1.85, Ru60 1.88, Ru57 1.93"}, "bader_charges_e": {"Ru56": 0.19, "C72": -0.24, "H76": -0.23}, "work_function_eV": 4.75, "dipole_e_Å": 0.2}], "vibrations_at_its_top": {"method": "r²SCAN+rVV10, harmonic, with imaginary wavenumbers written as negative", "moving_atoms": "C7H6O5Ru2", "zero_point_energy_less_the_reactants_eV": -0.23, "wavenumbers_per_cm": [3235, 3231, 3128, 3127, 3017, 2071, 1513, 1495, 1494, 1470, 1396, 1340, 1322, 1202, 1037, 981, 955, 912, 901, 811, 810, 773, 667, 592, 570, 539, 531, 524, 522, 493, 477, 471, 470, 454, 451, 432, 424, 405, 403, 394, 383, 371, 367, 322, 312, 289, 263, 201, 195, 185, 166, 154, 141, 125, 118, 102, 86, 60, 54, -911]}, "positions_Å": {"the saddle": "Ru50 -0.01 3.14 12.58; Ru51 -1.32 5.43 12.43; Ru54 2.72 3.10 12.28; Ru55 1.31 5.43 12.44; Ru56 -0.02 7.77 12.46; Ru62 -2.74 3.09 12.28; Ru69 -0.02 4.81 14.76; C70 -1.30 6.25 15.98; C71 -0.16 6.90 15.42; C72 -0.27 7.93 14.39; C73 1.09 6.42 15.90; H74 -1.26 5.94 17.01; H75 -2.28 6.45 15.57; H76 1.14 8.36 13.66; H77 -0.49 8.91 14.83; H78 2.01 6.75 15.44; H79 1.16 6.12 16.94; C80 -1.58 3.84 14.02; O81 -2.59 3.27 14.42; C82 0.07 3.76 16.34; O83 0.13 3.08 17.25; C84 1.55 3.87 14.00; O85 2.57 3.30 14.41", "the settled product": "Ru50 0.00 3.13 12.58; Ru51 -1.32 5.43 12.43; Ru54 2.73 3.09 12.28; Ru55 1.32 5.44 12.45; Ru56 -0.02 7.75 12.46; Ru57 1.40 10.09 12.35; Ru60 2.70 7.85 12.35; Ru61 -1.40 0.73 12.36; Ru62 -2.73 3.10 12.28; Ru69 -0.02 4.81 14.76; C70 -1.25 6.31 15.95; C71 -0.07 6.90 15.41; C72 -0.08 7.92 14.36; C73 1.15 6.37 15.92; H74 -1.24 6.00 16.99; H75 -2.21 6.54 15.52; H76 2.74 9.34 13.51; H77 -0.12 8.93 14.79; H78 2.09 6.65 15.48; H79 1.17 6.07 16.97; C80 -1.58 3.85 14.02; O81 -2.60 3.28 14.41; C82 0.02 3.76 16.34; O83 0.04 3.08 17.26; C84 1.55 3.86 14.02; O85 2.57 3.29 14.41"}}, {"sort": "scission of its Ru–CO bond", "equation": "Ru(tmm)(CO)₃ → Ru(tmm)(CO)₂* + CO*", "reacting_bonds": {"where_the_path's_search_began": "with the molecule's Ru brought to a Ru atom bonded to one O and nine Ru, and its C to a Ru atom bonded to nine Ru", "bonds_to_break": ["Ru69–C82"], "pairs_that_the_search_drew_together": ["Ru69–Ru52", "C82–Ru64"]}, "outcome": "One saddle was found on the path.", "values": [{"quantity": "barrier, from the bound molecule to the highest saddle", "eV": {"r²SCAN+rVV10": 0.56, "optB88-vdW": 0.34, "rev-vdW-DF2": 0.42, "RPBE": 0.38}, "agreement": "The slab's 3 methods with dispersion span 0.22 eV, or 39% of r²SCAN+rVV10's value."}, {"quantity": "energy of the highest saddle, from the reactants apart", "eV": {"r²SCAN+rVV10": -2.82, "optB88-vdW": -2.15, "rev-vdW-DF2": -2.37, "RPBE": 0.26}, "agreement": "The slab's 3 methods with dispersion agree on the sign, and span 0.67 eV, or 24% of r²SCAN+rVV10's value. RPBE, without dispersion, has the opposite sign to r²SCAN+rVV10."}, {"quantity": "reaction energy with all the products on the surface, from the reactants apart", "eV": {"r²SCAN+rVV10": -3.43, "optB88-vdW": -2.68, "rev-vdW-DF2": -2.88, "RPBE": -0.35}, "agreement": "The slab's 3 methods with dispersion agree on the sign, and span 0.75 eV, or 22% of r²SCAN+rVV10's value. RPBE, without dispersion, has the same sign as r²SCAN+rVV10."}], "states": [{"state": "the saddle", "is": "a saddle", "energy_eV": -2.82, "lengths_Å": {"Ru69–C82": 2.16, "Ru69–Ru52": 2.68, "C82–Ru64": 2.1}, "imaginary_wavenumber_per_cm": 133, "bonded_neighbours_Å": {"Ru52": "O66 2.05, C84 2.18, 10 Ru at 2.65 to 2.80", "Ru64": "C82 2.10, 9 Ru at 2.57 to 2.73", "Ru69": "C84 1.99, C80 1.99, C71 2.10, C82 2.16, C72 2.23, C73 2.25, C70 2.25, Ru49 2.68, Ru52 2.68, Ru53 2.77", "C82": "O83 1.18, Ru64 2.10, Ru69 2.16"}, "bader_charges_e": {"Ru52": 0.33, "Ru64": 0.09, "Ru69": 0.77, "C82": 0.75, "sum over the atoms from the gas": -0.98}, "work_function_eV": 4.69, "dipole_e_Å": 0.24, "other_bonds_since_the_reactants": "Ru49–Ru69, Ru49–C80, Ru52–C84, Ru53–Ru69, Ru53–C80, Ru53–C84, Ru54–C80, Ru54–O81 and 2 more formed"}, {"state": "the path's end", "is": "a minimum", "energy_eV": -3.43, "lengths_Å": {"Ru69–C82": 3.26, "Ru69–Ru52": 2.65, "C82–Ru64": 1.87}, "bonded_neighbours_Å": {"Ru52": "O66 2.05, C84 2.22, 10 Ru at 2.64 to 2.80", "Ru64": "C82 1.87, 9 Ru at 2.69 to 2.72", "Ru69": "C84 1.97, C80 1.97, C71 2.08, C72 2.21, C70 2.24, C73 2.24, Ru52 2.65, Ru49 2.65, Ru53 2.77", "C82": "O83 1.16, Ru64 1.87"}, "bader_charges_e": {"Ru52": 0.27, "Ru64": 0.13, "Ru69": 0.72, "C82": 0.9, "sum over the atoms from the gas": -0.87}, "work_function_eV": 4.72, "dipole_e_Å": 0.22, "other_bonds_since_the_reactants": "Ru49–Ru69, Ru49–C80, Ru52–C84, Ru53–Ru69, Ru53–C80, Ru53–C84, Ru54–C80, Ru54–O81 and 2 more formed"}]}], "other_sorts_that_were_searched": [{"sort": "scission of one of its C–H bonds at the face's O", "equation": "Ru(tmm)(CO)₃ → C₇H₅O₃Ru* + H*, by C–H scission, with the H going to the face's O", "outcome": "The potential ranked it behind those above, so DFT didn't follow it."}, {"sort": "scission of its Ru–tmm bond", "equation": "Ru(tmm)(CO)₃ → Ru(CO)₃* + tmm*", "outcome": "The potential ranked it behind those above, so DFT didn't follow it."}], "rates": {"about": "Rates are by transition-state theory, from each named method's energies on r²SCAN+rVV10's structures, with a value for each temperature. The spread is the range of the methods' logarithms. rev-vdW-DF2 and optB88-vdW are close kin, so their agreement shows little. Gases are ideal, with their translation, rigid rotation, symmetry number and spin. Calculated vibrations are r²SCAN+rVV10's harmonic ones, of the whole molecule and of the surface's light atoms that it engages. A small imaginary one counts as real, and any under 50 cm⁻¹ is raised to that. Every site is taken to cover 0.2 nm², to match the calculated one, to ignore its neighbours and to trap each molecule that strikes it while it's empty. Desorption follows from that by detailed balance. “At once” marks a constant over kT/h, about 10¹³ s⁻¹, where this theory fails and no spread is given. A reaction's rate is how fast an unreacted site is converted for good, if that were its only reaction. A product can fall back until its by-product leaves, or until a further step uses it up, which is assumed to take a second. Only the time that a site spends unreacted is counted, so a rate can exceed that step's. An H atom that splits off an arriving molecule on a metal is assumed not to return. The rate includes the wait for a molecule, so it can't exceed the collisions, and methods that all reach that limit may still differ on the barrier. Tunnelling, other conformers and a weakly bound molecule's free gliding are left out, so the spread isn't the whole error. These are single steps on an ideal face, and not rates of growth.", "celsius": [150, 250, 350, 450], "gas_pressure_Pa": 10, "log10_collisions_with_a_site_per_second": [4.2, 4.2, 4.1, 4.1], "the_whole_molecule": {"vibrations": "calculated", "entropy_of_adsorption_J_per_mol_K_at_250_C_and_1_bar": -244, "desorption": {"log10_prefactor_per_second_at_250_C": 20.7, "arrhenius_activation_energy_eV_at_250_C": {"r²SCAN+rVV10": 3.36, "rev-vdW-DF2": 2.76, "optB88-vdW": 2.46}, "log10_rate_constant_per_second": {"r²SCAN+rVV10": [-19.3, -11.6, -6.4, -2.7], "rev-vdW-DF2": [-12.2, -5.9, -1.6, 1.4], "optB88-vdW": [-8.6, -3.0, 0.8, 3.5], "spread": [10.7, 8.6, 7.2, 6.2]}}, "log10_share_of_sites_taken_if_it_did_not_react": {"r²SCAN+rVV10": [0.0, 0.0, 0.0, 0.0], "rev-vdW-DF2": [0.0, 0.0, 0.0, 0.0], "optB88-vdW": [0.0, 0.0, 0.0, -0.1], "spread": [0.0, 0.0, 0.0, 0.1]}}, "reactions": [{"equation": "Ru(tmm)(CO)₃ → C₇H₅O₃Ru* + H*, by C–H scission, on the face's metal atoms", "note": "By r²SCAN+rVV10 at 150 °C its H could return within a second, so its rate holds only if that H is carried off.", "vibrations": "calculated", "over_its_transition_state_from_the_bound_molecule": {"log10_prefactor_per_second_at_250_C": 14.1, "arrhenius_activation_energy_eV_at_250_C": {"r²SCAN+rVV10": 1.11, "rev-vdW-DF2": 1.0, "optB88-vdW": 0.97}, "log10_rate_constant_per_second": {"r²SCAN+rVV10": [1.0, 3.5, 5.2, 6.5], "rev-vdW-DF2": [2.3, 4.5, 6.1, 7.2], "optB88-vdW": [2.6, 4.8, 6.3, 7.4], "spread": [1.6, 1.3, 1.1, 0.9]}}, "log10_reverse_rate_constant_per_second": {"r²SCAN+rVV10": [8.2, 9.2, 9.9, 10.4], "rev-vdW-DF2": [8.5, 9.4, 10.1, 10.5], "optB88-vdW": [8.3, 9.3, 10.0, 10.4], "spread": [0.3, 0.2, 0.2, 0.1]}, "log10_chance_that_a_colliding_molecule_reacts_before_it_leaves": {"r²SCAN+rVV10": [0.0, 0.0, 0.0, 0.0], "rev-vdW-DF2": [0.0, 0.0, 0.0, 0.0], "optB88-vdW": [0.0, 0.0, 0.0, 0.0], "spread": [0.0, 0.0, 0.0, 0.0]}, "log10_rate_per_site_per_second_if_it_were_the_only_reaction": {"r²SCAN+rVV10": [1.0, 3.4, 4.1, 4.1], "rev-vdW-DF2": [2.2, 4.0, 4.1, 4.1], "optB88-vdW": [2.5, 4.1, 4.1, 4.1], "spread": [1.5, 0.7, 0.0, 0.0]}}, {"equation": "Ru(tmm)(CO)₃ → Ru(tmm)(CO)₂* + CO*", "note": "By r²SCAN+rVV10 at 150 °C its product mostly falls back, so its rate rests on the assumed further step, and would be higher if that is quicker, as when its parts move apart on the metal or one of them desorbs.", "vibrations": "calculated", "over_its_transition_state_from_the_bound_molecule": {"log10_prefactor_per_second_at_250_C": 13.1, "arrhenius_activation_energy_eV_at_250_C": {"r²SCAN+rVV10": 0.57, "rev-vdW-DF2": 0.43, "optB88-vdW": 0.35}, "log10_rate_constant_per_second": {"r²SCAN+rVV10": [6.2, 7.6, 8.4, 9.1], "rev-vdW-DF2": [8.0, 9.0, 9.6, 10.1], "optB88-vdW": [9.0, 9.8, 10.3, 10.7], "spread": [2.8, 2.2, 1.9, 1.6]}}, "log10_reverse_rate_constant_per_second": {"r²SCAN+rVV10": [5.1, 6.5, 7.4, 8.1], "rev-vdW-DF2": [6.3, 7.4, 8.2, 8.8], "optB88-vdW": [6.0, 7.2, 8.0, 8.6], "spread": [1.2, 0.9, 0.8, 0.7]}, "log10_rate_of_first_reaching_its_product_per_site_per_second": {"r²SCAN+rVV10": [4.2, 4.2, 4.1, 4.1], "rev-vdW-DF2": [4.2, 4.2, 4.1, 4.1], "optB88-vdW": [4.2, 4.2, 4.1, 4.1], "spread": [0.0, 0.0, 0.0, 0.0]}, "log10_rate_per_site_per_second_if_it_were_the_only_reaction": {"r²SCAN+rVV10": [1.2, 1.1, 1.1, 1.0], "rev-vdW-DF2": [1.7, 1.6, 1.4, 1.4], "optB88-vdW": [2.9, 2.6, 2.3, 2.0], "spread": [1.7, 1.5, 1.2, 1.0]}}]}, "run_times": ["placing of the adsorbate's starts, by geometry alone: 3 s on 4 vCPUs (AMD EPYC).", "relaxations with a learned potential, and not DFT, 2 runs (85 atoms): 2 to 44 s each on one shared H100.", "anneals by molecular dynamics, and relaxations with a learned potential, and not DFT, 3 runs (85 atoms): 26 to 76 s each on one shared H100.", "search for poses with the learned potential PET-MAD-S 1.6.0 and D3 (85 atoms): 1,080 s on 16 vCPUs (AMD EPYC).", "r²SCAN+rVV10 relaxation, with the learned potential PET-MAD choosing the steps, 10 runs (68 to 85 atoms): 125 to 498 s each on 16 vCPUs (AMD EPYC, Intel Xeon).", "r²SCAN+rVV10 single point, with a search for lower electronic states, 12 runs (68 to 85 atoms): 702 to 3,743 s each on 16 vCPUs (AMD EPYC, Intel Xeon).", "r²SCAN+rVV10 relaxation of a molecule in the DFT code, with the learned potential PET-MAD choosing the steps (17 atoms): 42 s on 8 vCPUs (AMD EPYC).", "r²SCAN+rVV10 single point of a molecule in the DFT code, with a search for lower electronic states (17 atoms): 45 s on 8 vCPUs (AMD EPYC).", "search for the step's paths with the learned potential PET-MAD and D3(BJ), 4 runs (85 atoms): 1,376 to 6,244 s each on 16 vCPUs (AMD EPYC).", "r²SCAN+rVV10 search for saddles and their ends in the DFT code, with the learned potential PET-MAD choosing the steps, 2 runs (85 atoms): 1,447 to 4,005 s each on 32 vCPUs (AMD EPYC, Intel Xeon).", "rev-vdW-DF2 single point of a molecule in the DFT code, with a search for lower electronic states (17 atoms): 36 s on 8 vCPUs (AMD EPYC).", "optB88-vdW single point of a molecule in the DFT code, with a search for lower electronic states (17 atoms): 38 s on 8 vCPUs (AMD EPYC).", "RPBE single point of a molecule in the DFT code, with a search for lower electronic states (17 atoms): 17 s on 8 vCPUs (AMD EPYC).", "rev-vdW-DF2 single point, with a search for lower electronic states, 3 runs (68 to 85 atoms): 312 to 534 s each on 16 vCPUs (AMD EPYC).", "optB88-vdW single point, with a search for lower electronic states, 3 runs (68 to 85 atoms): 267 to 804 s each on 16 vCPUs (AMD EPYC, Intel Xeon).", "RPBE single point, with a search for lower electronic states, 3 runs (68 to 85 atoms): 223 to 812 s each on 16 vCPUs (AMD EPYC, Intel Xeon).", "rev-vdW-DF2 single points on 3 structures in the DFT code, with a search for lower electronic states, 2 runs (85 atoms): 951 to 3,243 s each on 16 vCPUs (AMD EPYC, Intel Xeon).", "optB88-vdW single points on 3 structures in the DFT code, with a search for lower electronic states, 2 runs (85 atoms): 962 to 1,098 s each on 16 vCPUs (AMD EPYC, Intel Xeon).", "RPBE single points on 3 structures in the DFT code, with a search for lower electronic states, 2 runs (85 atoms): 1,069 to 2,860 s each on 16 vCPUs (AMD EPYC, Intel Xeon).", "r²SCAN+rVV10 force constants by finite differences in the DFT code, 12 runs (68 to 85 atoms): 819 to 4,010 s each on 16 vCPUs (AMD EPYC, Intel Xeon).", "r²SCAN+rVV10 force constants by finite differences in the DFT code (17 atoms): 810 s on 8 vCPUs (AMD EPYC)."]}